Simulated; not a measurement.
{"formula": "Y2CuZn4Al3", "space_group": "P-4m2", "property": "electric field gradients and quadrupole couplings", "method": {"name": "r²SCAN", "program": "dft", "known_error": "In our tests on 74 crystals, 83 quadrupole couplings of various elements lay typically 10% from the measured ones, and within 25% four times in five, though small ones can be far off."}, "notes": ["The gradients are for atoms at rest. Vzz is the tensor's principal value of largest size. A coupling is the size of eQVzz/h, for the isotope's tabulated quadrupole moment Q (Stone, IAEA, INDC(NDS)-0833, 2021). A site's number counts its element's sites in the structure's order."], "caution": "Some of these results are doubtful; see the notes after them.", "structure": {"cell": {"a": 4.131, "c": 10.499}, "sites": [["Y", "2g", 0, 0.5, 0.2462], ["Cu", "1a", 0, 0, 0], ["Zn", "1c", 0.5, 0.5, 0.5], ["Zn", "1d", 0, 0, 0.5], ["Zn", "2g", 0, 0.5, 0.8691], ["Al", "1b", 0.5, 0.5, 0], ["Al", "2g", 0, 0.5, 0.6388]], "relaxed_in": "r²SCAN", "starting_structure": "a calculated one from the Alexandria database"}, "values": {"sites": {"Y": {"Vzz_1e21_V_per_m2": 3.82, "asymmetry": 0.32}, "Cu": {"Vzz_1e21_V_per_m2": -0.65, "asymmetry": 0.0, "Vzz_axis": "along c", "isotope": "63Cu", "quadrupole_coupling_size_MHz": 3.44, "highest_NQR_line_MHz": 1.72}, "Zn1": {"Vzz_1e21_V_per_m2": -3.09, "asymmetry": 0.0, "isotope": "67Zn", "quadrupole_coupling_size_MHz": 9.1, "highest_NQR_line_MHz": 2.73}, "Zn2": {"Vzz_1e21_V_per_m2": -2.67, "asymmetry": 0.0, "isotope": "67Zn", "quadrupole_coupling_size_MHz": 7.87, "highest_NQR_line_MHz": 2.36}, "Zn3": {"Vzz_1e21_V_per_m2": 1.13, "asymmetry": 0.05, "isotope": "67Zn", "quadrupole_coupling_size_MHz": 3.35, "highest_NQR_line_MHz": 1.0}, "Al1": {"Vzz_1e21_V_per_m2": -0.77, "asymmetry": 0.0, "isotope": "27Al", "quadrupole_coupling_size_MHz": 2.74, "highest_NQR_line_MHz": 0.822}, "Al2": {"Vzz_1e21_V_per_m2": 0.13, "asymmetry": 0.93, "isotope": "27Al", "quadrupole_coupling_size_MHz": 0.462, "highest_NQR_line_MHz": 0.124}}}, "ground_state": {"method": "r²SCAN", "program": "dft", "energy_above_hull_meV_per_atom": 71, "magnetic_order": "none"}, "notes_on_the_results": {"notes": ["By Löwdin's projections, Cu's d orbitals hold 9.75 electrons, and dxy + dx²−y² − (dxz + dyz)/2 − dz² is −0.01, with z along the axis of Vzz. These counts move charge from anions to cations, so they compare only between sites with like neighbours, and to about 0.03 electron. A positive imbalance makes Vzz more positive, but uneven p orbitals, which aren't counted, often outweigh it.", "At Y, Zn1, Zn2, Zn3, Al1 and Al2, a coarser mesh of k-points may change the gradient by up to a quarter, or by 0.04 × 10²¹ V/m² where it is small.", "Where the asymmetry is near 1, Vzz's sign and axis say little."]}, "run_times": {"this_property": ["r²SCAN single point with electric field gradients (10 atoms, 2,250 k-points): 28 s on 16 vCPUs (AMD EPYC).", "r²SCAN single point with electric field gradients (10 atoms, 1,014 k-points): 34 s on 4 vCPUs (AMD EPYC).", "r²SCAN single point (10 atoms, 486 k-points): 31 s on 4 vCPUs (AMD EPYC).", "Together these used 12 vCPU-minutes."]}}